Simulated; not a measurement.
{"material": "amorphous Hf₅₈Si₂₄La₁₈ oxide", "nominal_atomic_percent": {"Hf": 19.93, "La": 6.19, "O": 65.64, "Si": 8.25}, "how_its_cells_were_made": "The learned potential PET-MAD-S 1.6 cooled 6 melts of about 99 atoms (starting temperature 4200 to 4500 K) at 93 to 99 K/ps, with its pressure corrected to DFT's, to 45% of their starting temperature, and then to 300 K in a few ps. VASP, in r²SCAN+rVV10 without spin, then relaxed each glass's atoms and volume at 0 K. Springs kept the hot anions from pairing. So fast a quench leaves more disorder than a real glass has, and the composition may really crystallise or unmix.", "cell": "Number 2 of 6. One cell's values scatter about the glass's.", "atoms_in_the_cell": {"Hf": 20, "La": 6, "O": 65, "Si": 8}, "structure": {"method": "A learned potential's quench, last relaxed in r²SCAN+rVV10 by our DFT code.", "cubic_cell_side_angstrom": 10.76, "positions_angstrom": {"Hf": [[8.92, 10.41, 4.9], [1.05, 6.13, 6.99], [7.2, 8.28, 10.51], [0.9, 4.7, 2.3], [4.46, 7.45, 8.55], [9.74, 7.87, 2.69], [4.82, 10.3, 10.34], [5.55, 2.16, 8.38], [2.0, 10.07, 2.24], [6.6, 2.88, 1.08], [8.5, 3.22, 7.34], [5.82, 9.55, 6.86], [4.05, 4.42, 3.24], [2.08, 5.39, 9.76], [6.98, 2.44, 4.53], [0.97, 9.05, 5.84], [3.71, 7.07, 1.16], [6.98, 6.08, 3.17], [9.68, 1.51, 1.72], [5.58, 5.01, 6.17]], "La": [[9.08, 5.3, 10.73], [8.44, 7.23, 7.27], [2.91, 2.17, 0.6], [0.22, 8.95, 9.96], [1.23, 1.83, 4.47], [3.9, 7.68, 4.48]], "O": [[1.78, 7.27, 5.47], [10.08, 8.61, 4.63], [10.62, 6.29, 1.66], [7.66, 9.28, 6.08], [6.61, 8.16, 8.44], [6.19, 0.07, 3.49], [1.88, 4.28, 0.61], [0.35, 8.97, 1.72], [8.58, 3.76, 5.22], [10.55, 0.04, 6.28], [3.66, 1.03, 8.9], [1.73, 4.25, 6.52], [5.07, 6.08, 2.39], [4.28, 5.65, 10.24], [6.86, 6.25, 10.34], [6.93, 6.25, 5.45], [4.79, 7.72, 6.6], [8.48, 4.83, 8.39], [7.38, 4.65, 1.63], [9.05, 7.79, 9.82], [10.29, 2.33, 7.53], [3.52, 0.61, 3.01], [0.35, 5.7, 8.95], [2.32, 3.45, 9.01], [7.68, 2.12, 2.67], [9.33, 10.76, 8.59], [1.02, 1.08, 1.77], [4.42, 9.46, 8.54], [8.37, 9.62, 3.02], [6.15, 3.73, 9.88], [2.8, 6.39, 8.05], [1.06, 0.43, 8.67], [6.31, 9.58, 1.24], [4.74, 3.23, 1.75], [3.02, 10.43, 0.41], [9.02, 6.05, 3.75], [9.45, 10.75, 0.23], [9.96, 1.02, 3.69], [7.66, 1.84, 8.61], [2.36, 3.29, 3.09], [8.06, 7.38, 1.64], [4.99, 1.96, 4.64], [5.68, 0.68, 7.2], [1.63, 10.08, 4.22], [10.24, 3.41, 1.45], [5.65, 5.69, 8.13], [2.42, 9.9, 7.0], [6.1, 4.3, 4.06], [0.13, 4.2, 4.13], [4.25, 3.48, 7.35], [10.01, 5.68, 6.15], [2.17, 7.27, 10.64], [6.55, 3.28, 6.7], [8.23, 1.99, 0.15], [7.07, 10.31, 9.78], [4.56, 10.0, 5.18], [4.97, 8.13, 10.58], [5.38, 1.47, 10.59], [6.27, 8.09, 3.52], [0.11, 8.04, 7.47], [3.97, 5.31, 5.07], [3.4, 8.58, 2.35], [8.04, 1.25, 5.68], [2.65, 5.87, 2.59], [2.33, 1.76, 6.82]], "Si": [[6.75, 9.45, 2.78], [10.46, 0.76, 7.75], [2.53, 0.48, 7.86], [8.3, 0.66, 9.81], [2.64, 3.3, 7.43], [4.7, 0.46, 4.11], [9.61, 4.92, 4.78], [5.79, 5.26, 9.69]]}}, "density": {"method": "The volume that VASP's r²SCAN+rVV10 gave after the learned potential's quench.", "known_error": "It was 4% from the measured density (root mean square) in 45 oxide glasses and dense films.", "g_per_cm3": 7.56}, "thermal_conductivity": {"method": "Calculated by the harmonic theory of Allen and Feldman, in r²SCAN+rVV10 without spin, by our plane-wave PAW DFT code. That relaxed the cell's atoms again at its volume, to 0.003 eV/Å, and found its force constants by perturbation theory, at 500 eV and Γ. They were interpolated to 4×4×4 wavevectors, with the long-ranged forces of the Born charges. A mode's diffusivity sums its couplings to the others by the heat flux, and we gave that sum's delta function a Gaussian's standard deviation of 1.2 meV, which is four spacings of the lower half of the modes. The modes have Bose–Einstein statistics, and the structure is frozen at every temperature. Anharmonicity, the long free paths of sound waves, any electrons' heat and a film's interfaces are left out.", "known_error": "It usually reads low, and it failed its check on films. For about 55 bulk oxide glasses at room temperature, it gave a median 0.8 of the measured value, and 0.65 to 1.1 for eight in ten. About a quarter of those were measured as diffusivities, which we multiplied by our own heat capacities. For 19 oxide and nitride films the median was 0.8 too, but that range was 0.5 to 1.6, and it predicted the changes between one laboratory's films no better than assuming none. In–Zn and In–Ga–Zn oxides read 0.45 to 0.75, and no oxide of Hf or Zr could be checked. Other temperatures are nearly unchecked, and the cold values can be much lower still, as Si₃N₄'s was at 100 K.", "at_300_k_w_per_m_k": 0.761, "along_x_y_and_z_at_300_k_w_per_m_k": [0.786, 0.764, 0.735], "by_temperature_w_per_m_k": {"100 K": 0.384, "150 K": 0.527, "200 K": 0.632, "250 K": 0.708, "300 K": 0.761, "400 K": 0.829, "500 K": 0.867, "600 K": 0.891}}, "dielectric_response": {"method": "Perturbation theory in r²SCAN+rVV10 by our DFT code, on a shifted 2×2×2 mesh, with the ions' part from the harmonic modes at Γ. One soft mode can dominate that part in a cell.", "known_error": "These weren't themselves checked against measurements. In 356 oxide cells both constants were a median 2% above those of a method in VASP, whose static constant erred by about 25% against measured oxides. That one was 1.6 to 1.8 times too high for five of nine films with much La or Zr, and only 0.4 to 0.6 of the four highest measured constants, those of Nb₂O₅, SrTa₂O₆, LaLuO₃ and a bismuth borate.", "electronic_dielectric_constant": 3.98, "static_dielectric_constant": 20.0, "mean_born_charges_e": {"Hf": 4.95, "La": 4.28, "O": -2.36, "Si": 3.57}}, "run_times": ["r²SCAN+rVV10 relaxation, perturbation theory with a field and Allen–Feldman sums in our DFT code (99 atoms): 731 s on 16 vCPUs (AMD EPYC)."]}